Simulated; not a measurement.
{"material": "amorphous Si₀.₉Be₀.₁O₁.₉ on GaN", "family": "amorphous insulators on GaN and silicon carbide", "design": {"channel": "GaN", "host": "Si", "guest": "Be", "share": 0.1, "nitrogen": 0}, "what": "one periodic stack of amorphous Si₀.₉Be₀.₁O₁.₉ and GaN(0001), with two interfaces", "formula": "Be4Ga120H18N120O89Si38", "method": "Quenched from the melt with the learned potential PET-MAD, and partly relaxed in r²SCAN with the channel's inner planes held. The barriers use this stack's line-up, HSE06 edges for the channel, and dielectric-dependent PBE0 edges for the vibrating glass. The channel is two mirrored halves, whose backs are capped with hydrogen and face each other across a gap.", "check_against_measurements": {"summary": "Barriers for holes were compared with 18 photoemission values from three groups, mostly of simple oxides on GaN. A change of insulator within one group's values was 0.63 eV off, against 1.03 eV for predicting no change, but among the metal oxides alone it was hardly better than predicting no change. Barriers for electrons failed the same check (1.6 eV off, no better than no change), and oxynitrides, the interface's own dipole and the other properties are unchecked.", "properties": {"barrier for holes": {"bar": "missed, with an error in a change of 0.63 eV, where 0.5 was allowed and predicting no change gives 1.03", "least_change_taken_as_resolved": "0.65 eV"}}, "failed": {"barrier for electrons": "an error in a change of 1.63 eV, against a bar of 0.50 and 1.60 for predicting no change"}}, "caveats": ["The hybrid's gaps of these glasses can miss those of real films by about 2 eV either way. Silica's is 9.9 eV against a measured 8.9 (Afanas'ev and Stesmans, 2000), and MgO's barriers on GaN are 2.3 eV for holes and 0.1 for electrons, against a measured 1.2 and 2.8 (Supardan and colleagues, 2019)."], "caution": "Some of these results are doubtful; see the notes after them.", "against_photoemission": "This very pair wasn't compared. In the check's SiO₂ on GaN, the barrier for holes is within 0.1 eV of the median of 2 series of measurements (whose values span 1.2 eV). This design may miss by another amount.", "quench_ps": 13.8, "barriers_ev": {"electrons": 5.234, "holes": 1.129}, "r2scan_gap_at_one_k_point_ev": 0.16, "largest_force_left_ev_angstrom": 0.045, "structure_from_learned_potential": {"lattice_angstrom": [[9.567, 5.524, 0.0], [-9.567, 5.524, 0.0], [0.0, 0.0, 48.033]], "sites_fractional": [["Ga", 0.9988, 0.4949, 0.5824], ["Ga", 0.1679, 0.839, 0.5844], ["Ga", 0.995, 0.9976, 0.5854], ["Ga", 0.1694, 0.3302, 0.5844], ["Ga", 0.3248, 0.6608, 0.5847], ["Ga", 0.3364, 0.1738, 0.5895], ["Ga", 0.505, 0.5058, 0.5857], ["Ga", 0.6612, 0.8307, 0.5825], ["Ga", 0.4935, 0.999, 0.5824], ["Ga", 0.6626, 0.333, 0.5776], ["Ga", 0.8413, 0.6722, 0.5866], ["Ga", 0.8321, 0.1635, 0.5813], ["N", 0.1613, 0.6673, 0.5706], ["N", 0.3327, 0.0077, 0.5714], ["N", 0.1654, 0.1622, 0.5726], ["N", 0.3362, 0.4993, 0.571], ["N", 0.4921, 0.8285, 0.5706], ["N", 0.5001, 0.3385, 0.5706], ["N", 0.6755, 0.6714, 0.5708], ["N", 0.8286, 0.9967, 0.5701], ["N", 0.6652, 0.1672, 0.5695], ["N", 0.8326, 0.5001, 0.5716], ["N", 0.0004, 0.8363, 0.5707], ["N", 0.0002, 0.3283, 0.5694], ["Ga", 0.1668, 0.6677, 0.5301], ["Ga", 0.3325, 0.0018, 0.5307], ["Ga", 0.1668, 0.1656, 0.5314], ["Ga", 0.334, 0.5, 0.5306], ["Ga", 0.4984, 0.8319, 0.5299], ["Ga", 0.4974, 0.3337, 0.5298], ["Ga", 0.6683, 0.6669, 0.5304], ["Ga", 0.8334, 0.9989, 0.5296], ["Ga", 0.6664, 0.1658, 0.5287], ["Ga", 0.8346, 0.502, 0.5297], ["Ga", 0.9999, 0.8339, 0.5305], ["Ga", 0.001, 0.3326, 0.5294], ["N", 0.0, 0.5, 0.5167], ["N", 0.1667, 0.8333, 0.5167], ["N", 0.0, 0.0, 0.5167], ["N", 0.1667, 0.3333, 0.5167], ["N", 0.3333, 0.6667, 0.5167], ["N", 0.3333, 0.1667, 0.5167], ["N", 0.5, 0.5, 0.5167], ["N", 0.6667, 0.8333, 0.5167], ["N", 0.5, 0.0, 0.5167], ["N", 0.6667, 0.3333, 0.5167], ["N", 0.8333, 0.6667, 0.5167], ["N", 0.8333, 0.1667, 0.5167], ["Ga", 0.0, 0.5, 0.476], ["Ga", 0.1667, 0.8333, 0.476], ["Ga", 0.0, 0.0, 0.476], ["Ga", 0.1667, 0.3333, 0.476], ["Ga", 0.3333, 0.6667, 0.476], ["Ga", 0.3333, 0.1667, 0.476], ["Ga", 0.5, 0.5, 0.476], ["Ga", 0.6667, 0.8333, 0.476], ["Ga", 0.5, 0.0, 0.476], ["Ga", 0.6667, 0.3333, 0.476], ["Ga", 0.8333, 0.6667, 0.476], ["Ga", 0.8333, 0.1667, 0.476], ["N", 0.1667, 0.6667, 0.4627], ["N", 0.3333, 1.0, 0.4627], ["N", 0.1667, 0.1667, 0.4627], ["N", 0.3333, 0.5, 0.4627], ["N", 0.5, 0.8333, 0.4627], ["N", 0.5, 0.3333, 0.4627], ["N", 0.6667, 0.6667, 0.4627], ["N", 0.8333, 1.0, 0.4627], ["N", 0.6667, 0.1667, 0.4627], ["N", 0.8333, 0.5, 0.4627], ["N", 0.0, 0.8333, 0.4627], ["N", 1.0, 0.3333, 0.4627], ["Ga", 0.1667, 0.6667, 0.4219], ["Ga", 0.3333, 1.0, 0.4219], ["Ga", 0.1667, 0.1667, 0.4219], ["Ga", 0.3333, 0.5, 0.4219], ["Ga", 0.5, 0.8333, 0.4219], ["Ga", 0.5, 0.3333, 0.4219], ["Ga", 0.6667, 0.6667, 0.4219], ["Ga", 0.8333, 1.0, 0.4219], ["Ga", 0.6667, 0.1667, 0.4219], ["Ga", 0.8333, 0.5, 0.4219], ["Ga", 0.0, 0.8333, 0.4219], ["Ga", 1.0, 0.3333, 0.4219], ["N", 0.0, 0.5, 0.4086], ["N", 0.1667, 0.8333, 0.4086], ["N", 0.0, 0.0, 0.4086], ["N", 0.1667, 0.3333, 0.4086], ["N", 0.3333, 0.6667, 0.4086], ["N", 0.3333, 0.1667, 0.4086], ["N", 0.5, 0.5, 0.4086], ["N", 0.6667, 0.8333, 0.4086], ["N", 0.5, 0.0, 0.4086], ["N", 0.6667, 0.3333, 0.4086], ["N", 0.8333, 0.6667, 0.4086], ["N", 0.8333, 0.1667, 0.4086], ["Ga", 0.0, 0.5, 0.3678], ["Ga", 0.1667, 0.8333, 0.3678], ["Ga", 0.0, 0.0, 0.3678], ["Ga", 0.1667, 0.3333, 0.3678], ["Ga", 0.3333, 0.6667, 0.3678], ["Ga", 0.3333, 0.1667, 0.3678], ["Ga", 0.5, 0.5, 0.3678], ["Ga", 0.6667, 0.8333, 0.3678], ["Ga", 0.5, 0.0, 0.3678], ["Ga", 0.6667, 0.3333, 0.3678], ["Ga", 0.8333, 0.6667, 0.3678], ["Ga", 0.8333, 0.1667, 0.3678], ["N", 0.1667, 0.6667, 0.3545], ["N", 0.3333, 1.0, 0.3545], ["N", 0.1667, 0.1667, 0.3545], ["N", 0.3333, 0.5, 0.3545], ["N", 0.5, 0.8333, 0.3545], ["N", 0.5, 0.3333, 0.3545], ["N", 0.6667, 0.6667, 0.3545], ["N", 0.8333, 1.0, 0.3545], ["N", 0.6667, 0.1667, 0.3545], ["N", 0.8333, 0.5, 0.3545], ["N", 0.0, 0.8333, 0.3545], ["N", 1.0, 0.3333, 0.3545], ["H", 0.3333, 1.0, 0.3333], ["H", 0.1667, 0.1667, 0.3333], ["H", 0.3333, 0.5, 0.3333], ["H", 0.5, 0.8333, 0.3333], ["H", 0.6667, 0.6667, 0.3333], ["H", 0.6667, 0.1667, 0.3333], ["H", 0.8333, 0.5, 0.3333], ["H", 0.0, 0.8333, 0.3333], ["H", 1.0, 0.3333, 0.3333], ["Ga", 0.9951, 0.5057, 0.0013], ["Ga", 0.1746, 0.8298, 0.9992], ["Ga", 0.9993, 0.0009, 0.0005], ["Ga", 0.1602, 0.3321, 0.9974], ["Ga", 0.3344, 0.6677, 0.0052], ["Ga", 0.3362, 0.1715, 0.0064], ["Ga", 0.4984, 0.4902, 0.9989], ["Ga", 0.6674, 0.8287, 0.9988], ["Ga", 0.4966, 0.0027, 0.9954], ["Ga", 0.6712, 0.3324, 0.0032], ["Ga", 0.8374, 0.6678, 0.9998], ["Ga", 0.8289, 0.1647, 0.0042], ["N", 0.1695, 0.6652, 0.0153], ["N", 0.3358, 0.0043, 0.0137], ["N", 0.1673, 0.1707, 0.0131], ["N", 0.3315, 0.4967, 0.0112], ["N", 0.5021, 0.8369, 0.011], ["N", 0.5045, 0.3326, 0.0155], ["N", 0.6649, 0.6601, 0.0124], ["N", 0.8298, 0.9953, 0.0143], ["N", 0.6616, 0.1606, 0.0153], ["N", 0.8316, 0.5047, 0.0155], ["N", 0.0066, 0.8355, 0.0115], ["N", 0.9987, 0.3381, 0.0132], ["Ga", 0.1662, 0.6666, 0.0553], ["Ga", 0.3347, 0.9996, 0.0544], ["Ga", 0.1656, 0.1672, 0.0545], ["Ga", 0.333, 0.4982, 0.0538], ["Ga", 0.5023, 0.8365, 0.0535], ["Ga", 0.5019, 0.3343, 0.0556], ["Ga", 0.6667, 0.6655, 0.0535], ["Ga", 0.8323, 0.9986, 0.0546], ["Ga", 0.6651, 0.1653, 0.0548], ["Ga", 0.8333, 0.501, 0.0552], ["Ga", 0.0012, 0.8333, 0.0534], ["Ga", 0.0004, 0.3349, 0.0541], ["N", 0.0, 0.5, 0.0674], ["N", 0.1667, 0.8333, 0.0674], ["N", 0.0, 0.0, 0.0674], ["N", 0.1667, 0.3333, 0.0674], ["N", 0.3333, 0.6667, 0.0674], ["N", 0.3333, 0.1667, 0.0674], ["N", 0.5, 0.5, 0.0674], ["N", 0.6667, 0.8333, 0.0674], ["N", 0.5, 0.0, 0.0674], ["N", 0.6667, 0.3333, 0.0674], ["N", 0.8333, 0.6667, 0.0674], ["N", 0.8333, 0.1667, 0.0674], ["Ga", 0.0, 0.5, 0.1081], ["Ga", 0.1667, 0.8333, 0.1081], ["Ga", 0.0, 0.0, 0.1081], ["Ga", 0.1667, 0.3333, 0.1081], ["Ga", 0.3333, 0.6667, 0.1081], ["Ga", 0.3333, 0.1667, 0.1081], ["Ga", 0.5, 0.5, 0.1081], ["Ga", 0.6667, 0.8333, 0.1081], ["Ga", 0.5, 0.0, 0.1081], ["Ga", 0.6667, 0.3333, 0.1081], ["Ga", 0.8333, 0.6667, 0.1081], ["Ga", 0.8333, 0.1667, 0.1081], ["N", 0.1667, 0.6667, 0.1215], ["N", 0.3333, 1.0, 0.1215], ["N", 0.1667, 0.1667, 0.1215], ["N", 0.3333, 0.5, 0.1215], ["N", 0.5, 0.8333, 0.1215], ["N", 0.5, 0.3333, 0.1215], ["N", 0.6667, 0.6667, 0.1215], ["N", 0.8333, 1.0, 0.1215], ["N", 0.6667, 0.1667, 0.1215], ["N", 0.8333, 0.5, 0.1215], ["N", 0.0, 0.8333, 0.1215], ["N", 1.0, 0.3333, 0.1215], ["Ga", 0.1667, 0.6667, 0.1622], ["Ga", 0.3333, 1.0, 0.1622], ["Ga", 0.1667, 0.1667, 0.1622], ["Ga", 0.3333, 0.5, 0.1622], ["Ga", 0.5, 0.8333, 0.1622], ["Ga", 0.5, 0.3333, 0.1622], ["Ga", 0.6667, 0.6667, 0.1622], ["Ga", 0.8333, 1.0, 0.1622], ["Ga", 0.6667, 0.1667, 0.1622], ["Ga", 0.8333, 0.5, 0.1622], ["Ga", 0.0, 0.8333, 0.1622], ["Ga", 1.0, 0.3333, 0.1622], ["N", 0.0, 0.5, 0.1755], ["N", 0.1667, 0.8333, 0.1755], ["N", 0.0, 0.0, 0.1755], ["N", 0.1667, 0.3333, 0.1755], ["N", 0.3333, 0.6667, 0.1755], ["N", 0.3333, 0.1667, 0.1755], ["N", 0.5, 0.5, 0.1755], ["N", 0.6667, 0.8333, 0.1755], ["N", 0.5, 0.0, 0.1755], ["N", 0.6667, 0.3333, 0.1755], ["N", 0.8333, 0.6667, 0.1755], ["N", 0.8333, 0.1667, 0.1755], ["Ga", 0.0, 0.5, 0.2163], ["Ga", 0.1667, 0.8333, 0.2163], ["Ga", 0.0, 0.0, 0.2163], ["Ga", 0.1667, 0.3333, 0.2163], ["Ga", 0.3333, 0.6667, 0.2163], ["Ga", 0.3333, 0.1667, 0.2163], ["Ga", 0.5, 0.5, 0.2163], ["Ga", 0.6667, 0.8333, 0.2163], ["Ga", 0.5, 0.0, 0.2163], ["Ga", 0.6667, 0.3333, 0.2163], ["Ga", 0.8333, 0.6667, 0.2163], ["Ga", 0.8333, 0.1667, 0.2163], ["N", 0.1667, 0.6667, 0.2296], ["N", 0.3333, 1.0, 0.2296], ["N", 0.1667, 0.1667, 0.2296], ["N", 0.3333, 0.5, 0.2296], ["N", 0.5, 0.8333, 0.2296], ["N", 0.5, 0.3333, 0.2296], ["N", 0.6667, 0.6667, 0.2296], ["N", 0.8333, 1.0, 0.2296], ["N", 0.6667, 0.1667, 0.2296], ["N", 0.8333, 0.5, 0.2296], ["N", 0.0, 0.8333, 0.2296], ["N", 1.0, 0.3333, 0.2296], ["H", 0.3333, 1.0, 0.2508], ["H", 0.1667, 0.1667, 0.2508], ["H", 0.3333, 0.5, 0.2508], ["H", 0.5, 0.8333, 0.2508], ["H", 0.6667, 0.6667, 0.2508], ["H", 0.6667, 0.1667, 0.2508], ["H", 0.8333, 0.5, 0.2508], ["H", 0.0, 0.8333, 0.2508], ["H", 1.0, 0.3333, 0.2508], ["Si", 0.257, 0.8099, 0.9366], ["O", 0.4567, 0.3764, 0.6776], ["Si", 0.9701, 0.1537, 0.9508], ["O", 0.6767, 0.387, 0.8839], ["Si", 0.8028, 0.3582, 0.7834], ["O", 0.8676, 0.5384, 0.9216], ["O", 0.4129, 0.7076, 0.8946], ["O", 0.6294, 0.8484, 0.6227], ["O", 0.1458, 0.5717, 0.7984], ["O", 0.6799, 0.9422, 0.7153], ["O", 0.2548, 0.9557, 0.6952], ["Si", 0.173, 0.6437, 0.8279], ["O", 0.0657, 0.0698, 0.7706], ["Si", 0.7944, 0.3295, 0.687], ["O", 0.1862, 0.2203, 0.8739], ["O", 0.5645, 0.578, 0.6202], ["O", 0.5778, 0.4639, 0.7269], ["O", 0.3236, 0.7826, 0.8277], ["Si", 0.4535, 0.9365, 0.8328], ["O", 0.2281, 0.6511, 0.9344], ["O", 0.6548, 0.7831, 0.9619], ["Si", 0.3462, 0.0272, 0.7236], ["O", 0.4081, 0.0447, 0.8215], ["O", 0.8331, 0.1686, 0.9642], ["Si", 0.8439, 0.7483, 0.7771], ["O", 0.8535, 0.1004, 0.7941], ["Be", 0.3146, 0.3297, 0.792], ["O", 0.9736, 0.0216, 0.964], ["O", 0.7167, 0.421, 0.7671], ["O", 0.8185, 0.2029, 0.6983], ["O", 0.7938, 0.1421, 0.6205], ["O", 0.1009, 0.7925, 0.9306], ["O", 0.7809, 0.3221, 0.6539], ["O", 0.9434, 0.9787, 0.6222], ["O", 0.9047, 0.0105, 0.8728], ["O", 0.8821, 0.0211, 0.6751], ["O", 0.4361, 0.7376, 0.7339], ["O", 0.514, 0.0106, 0.6199], ["O", 0.1969, 0.519, 0.7494], ["Si", 0.8067, 0.4023, 0.9012], ["O", 0.6411, 0.0011, 0.6655], ["O", 0.4668, 0.9887, 0.7283], ["O", 0.9994, 0.2692, 0.8578], ["O", 0.687, 0.1936, 0.7865], ["Si", 0.4877, 0.8789, 0.8946], ["O", 0.3871, 0.3178, 0.9124], ["O", 0.8481, 0.4296, 0.8145], ["O", 0.183, 0.3532, 0.7898], ["O", 0.1724, 0.8646, 0.622], ["Si", 0.7104, 0.2084, 0.9513], ["O", 0.6878, 0.6413, 0.7676], ["O", 0.7344, 0.3456, 0.9678], ["O", 0.1682, 0.3448, 0.6223], ["Si", 0.0412, 0.7666, 0.6411], ["O", 0.2066, 0.6497, 0.7052], ["O", 0.3697, 0.5287, 0.9352], ["O", 0.2331, 0.98, 0.7492], ["O", 0.6182, 0.5721, 0.928], ["Si", 0.6892, 0.0507, 0.791], ["O", 0.6114, 0.942, 0.7662], ["O", 0.2686, 0.6223, 0.6211], ["O", 0.9012, 0.6788, 0.623], ["O", 0.12, 0.4664, 0.6654], ["Si", 0.0815, 0.5675, 0.6838], ["Si", 0.7597, 0.0429, 0.6896], ["Be", 0.3517, 0.2564, 0.6533], ["Be", 0.8603, 0.3005, 0.6325], ["O", 0.4808, 0.9481, 0.8662], ["O", 0.8063, 0.8368, 0.9154], ["O", 0.5665, 0.0732, 0.9604], ["Si", 0.0365, 0.1452, 0.857], ["O", 0.074, 0.0196, 0.7145], ["O", 0.9375, 0.4339, 0.8821], ["Si", 0.297, 0.5959, 0.7235], ["Si", 0.3539, 0.284, 0.8788], ["O", 0.9054, 0.6734, 0.7964], ["O", 0.0434, 0.6659, 0.8381], ["O", 0.2166, 0.1479, 0.6674], ["O", 0.6513, 0.313, 0.6985], ["O", 0.3876, 0.2499, 0.6231], ["O", 0.3785, 0.1646, 0.8652], ["O", 0.3342, 0.4928, 0.7079], ["Si", 0.6426, 0.0044, 0.6326], ["Si", 0.6013, 0.4735, 0.7607], ["O", 0.919, 0.1176, 0.9193], ["O", 0.9512, 0.8179, 0.7512], ["Si", 0.2949, 0.5826, 0.9139], ["Si", 0.8165, 0.9766, 0.9012], ["Si", 0.1499, 0.4729, 0.6326], ["O", 0.0105, 0.6147, 0.9708], ["O", 0.9912, 0.4361, 0.6194], ["Si", 0.4133, 0.1872, 0.8308], ["O", 0.7644, 0.5736, 0.8448], ["O", 0.3149, 0.2293, 0.8152], ["Si", 0.522, 0.3378, 0.7049], ["O", 0.5777, 0.3139, 0.8316], ["O", 0.0689, 0.6762, 0.6631], ["Si", 0.5453, 0.9003, 0.7354], ["O", 0.4078, 0.1934, 0.7199], ["O", 0.1766, 0.5421, 0.8518], ["O", 0.4525, 0.3933, 0.9657], ["O", 0.2935, 0.8609, 0.969], ["Si", 0.8954, 0.9186, 0.6527], ["O", 0.0358, 0.0867, 0.8265], ["O", 0.489, 0.6441, 0.6668], ["O", 0.4822, 0.4326, 0.8652], ["Si", 0.1521, 0.0146, 0.686], ["Si", 0.1182, 0.4434, 0.7774], ["Si", 0.0823, 0.974, 0.7466], ["Si", 0.4569, 0.4476, 0.934], ["Si", 0.7243, 0.7269, 0.9398], ["O", 0.7565, 0.7681, 0.6553], ["Si", 0.0699, 0.4209, 0.8719], ["O", 0.847, 0.7037, 0.9579], ["O", 0.1065, 0.2961, 0.9607], ["O", 0.1701, 0.4472, 0.8991], ["Si", 0.6263, 0.4314, 0.8554], ["Si", 0.8887, 0.5858, 0.8238], ["O", 0.6005, 0.9704, 0.8189], ["Be", 0.4259, 0.508, 0.684], ["O", 0.0211, 0.8828, 0.6645], ["O", 0.4568, 0.4017, 0.7765], ["O", 0.7504, 0.2579, 0.9194], ["O", 0.9474, 0.3728, 0.771], ["Si", 0.9576, 0.0381, 0.7965], ["O", 0.3896, 0.9069, 0.9169], ["O", 0.6553, 0.947, 0.9019], ["O", 0.93, 0.4722, 0.6981], ["Si", 0.5993, 0.6969, 0.6427], ["O", 0.8502, 0.8709, 0.7966], ["Si", 0.9598, 0.6578, 0.943]]}, "structure_after_r2scan": {"lattice_angstrom": [[9.567, 5.524, 0.0], [-9.567, 5.524, 0.0], [0.0, 0.0, 48.033]], "sites_fractional": [["Ga", 0.9991, 0.4948, 0.5827], ["Ga", 0.1672, 0.8378, 0.5849], ["Ga", 0.9945, 0.9972, 0.5857], ["Ga", 0.1692, 0.3305, 0.5845], ["Ga", 0.3251, 0.6607, 0.5847], ["Ga", 0.3367, 0.1739, 0.5895], ["Ga", 0.5049, 0.5057, 0.5855], ["Ga", 0.6614, 0.8303, 0.583], ["Ga", 0.4938, 0.9986, 0.5826], ["Ga", 0.6622, 0.3325, 0.578], ["Ga", 0.8418, 0.6714, 0.5867], ["Ga", 0.8319, 0.1635, 0.5814], ["N", 0.1614, 0.6669, 0.5706], ["N", 0.3324, 0.0065, 0.5716], ["N", 0.1651, 0.1621, 0.5727], ["N", 0.3361, 0.4994, 0.5708], ["N", 0.4929, 0.8283, 0.5707], ["N", 0.4999, 0.3385, 0.5705], ["N", 0.6763, 0.672, 0.5708], ["N", 0.8284, 0.9964, 0.5702], ["N", 0.665, 0.167, 0.5695], ["N", 0.8329, 0.4996, 0.5716], ["N", 0.0008, 0.8364, 0.5708], ["N", 1.0, 0.3281, 0.5694], ["Ga", 0.1667, 0.6677, 0.5303], ["Ga", 0.3323, 0.0016, 0.531], ["Ga", 0.1666, 0.1655, 0.5316], ["Ga", 0.3339, 0.5, 0.5306], ["Ga", 0.4985, 0.8318, 0.5302], ["Ga", 0.4975, 0.3338, 0.53], ["Ga", 0.6686, 0.6673, 0.5305], ["Ga", 0.8333, 0.9987, 0.5299], ["Ga", 0.6664, 0.1658, 0.529], ["Ga", 0.8346, 0.502, 0.53], ["Ga", 0.0, 0.834, 0.5308], ["Ga", 0.001, 0.3326, 0.5296], ["N", 0.0, 0.5, 0.5167], ["N", 0.1667, 0.8333, 0.5167], ["N", 0.0, 0.0, 0.5167], ["N", 0.1667, 0.3333, 0.5167], ["N", 0.3333, 0.6667, 0.5167], ["N", 0.3333, 0.1667, 0.5167], ["N", 0.5, 0.5, 0.5167], ["N", 0.6667, 0.8333, 0.5167], ["N", 0.5, 0.0, 0.5167], ["N", 0.6667, 0.3333, 0.5167], ["N", 0.8333, 0.6667, 0.5167], ["N", 0.8333, 0.1667, 0.5167], ["Ga", 0.0, 0.5, 0.476], ["Ga", 0.1667, 0.8333, 0.476], ["Ga", 0.0, 0.0, 0.476], ["Ga", 0.1667, 0.3333, 0.476], ["Ga", 0.3333, 0.6667, 0.476], ["Ga", 0.3333, 0.1667, 0.476], ["Ga", 0.5, 0.5, 0.476], ["Ga", 0.6667, 0.8333, 0.476], ["Ga", 0.5, 0.0, 0.476], ["Ga", 0.6667, 0.3333, 0.476], ["Ga", 0.8333, 0.6667, 0.476], ["Ga", 0.8333, 0.1667, 0.476], ["N", 0.1667, 0.6667, 0.4627], ["N", 0.3333, 1.0, 0.4627], ["N", 0.1667, 0.1667, 0.4627], ["N", 0.3333, 0.5, 0.4627], ["N", 0.5, 0.8333, 0.4627], ["N", 0.5, 0.3333, 0.4627], ["N", 0.6667, 0.6667, 0.4627], ["N", 0.8333, 1.0, 0.4627], ["N", 0.6667, 0.1667, 0.4627], ["N", 0.8333, 0.5, 0.4627], ["N", 0.0, 0.8333, 0.4627], ["N", 1.0, 0.3333, 0.4627], ["Ga", 0.1667, 0.6667, 0.4219], ["Ga", 0.3333, 1.0, 0.4219], ["Ga", 0.1667, 0.1667, 0.4219], ["Ga", 0.3333, 0.5, 0.4219], ["Ga", 0.5, 0.8333, 0.4219], ["Ga", 0.5, 0.3333, 0.4219], ["Ga", 0.6667, 0.6667, 0.4219], ["Ga", 0.8333, 1.0, 0.4219], ["Ga", 0.6667, 0.1667, 0.4219], ["Ga", 0.8333, 0.5, 0.4219], ["Ga", 0.0, 0.8333, 0.4219], ["Ga", 1.0, 0.3333, 0.4219], ["N", 0.0, 0.5, 0.4086], ["N", 0.1667, 0.8333, 0.4086], ["N", 0.0, 0.0, 0.4086], ["N", 0.1667, 0.3333, 0.4086], ["N", 0.3333, 0.6667, 0.4086], ["N", 0.3333, 0.1667, 0.4086], ["N", 0.5, 0.5, 0.4086], ["N", 0.6667, 0.8333, 0.4086], ["N", 0.5, 0.0, 0.4086], ["N", 0.6667, 0.3333, 0.4086], ["N", 0.8333, 0.6667, 0.4086], ["N", 0.8333, 0.1667, 0.4086], ["Ga", 0.0, 0.5, 0.3678], ["Ga", 0.1667, 0.8333, 0.3678], ["Ga", 0.0, 0.0, 0.3678], ["Ga", 0.1667, 0.3333, 0.3678], ["Ga", 0.3333, 0.6667, 0.3678], ["Ga", 0.3333, 0.1667, 0.3678], ["Ga", 0.5, 0.5, 0.3678], ["Ga", 0.6667, 0.8333, 0.3678], ["Ga", 0.5, 0.0, 0.3678], ["Ga", 0.6667, 0.3333, 0.3678], ["Ga", 0.8333, 0.6667, 0.3678], ["Ga", 0.8333, 0.1667, 0.3678], ["N", 0.1667, 0.6667, 0.3545], ["N", 0.3333, 1.0, 0.3545], ["N", 0.1667, 0.1667, 0.3545], ["N", 0.3333, 0.5, 0.3545], ["N", 0.5, 0.8333, 0.3545], ["N", 0.5, 0.3333, 0.3545], ["N", 0.6667, 0.6667, 0.3545], ["N", 0.8333, 1.0, 0.3545], ["N", 0.6667, 0.1667, 0.3545], ["N", 0.8333, 0.5, 0.3545], ["N", 0.0, 0.8333, 0.3545], ["N", 1.0, 0.3333, 0.3545], ["H", 0.3333, 1.0, 0.3333], ["H", 0.1667, 0.1667, 0.3333], ["H", 0.3333, 0.5, 0.3333], ["H", 0.5, 0.8333, 0.3333], ["H", 0.6667, 0.6667, 0.3333], ["H", 0.6667, 0.1667, 0.3333], ["H", 0.8333, 0.5, 0.3333], ["H", 0.0, 0.8333, 0.3333], ["H", 1.0, 0.3333, 0.3333], ["Ga", 0.9951, 0.5057, 0.0013], ["Ga", 0.1745, 0.8277, 0.9988], ["Ga", 0.9994, 0.0011, 0.0], ["Ga", 0.1603, 0.3325, 0.9967], ["Ga", 0.3339, 0.6703, 0.0035], ["Ga", 0.3371, 0.1734, 0.005], ["Ga", 0.4979, 0.4905, 0.9987], ["Ga", 0.6676, 0.8286, 0.9985], ["Ga", 0.4972, 0.0023, 0.9951], ["Ga", 0.6711, 0.3329, 0.0028], ["Ga", 0.8378, 0.6675, 0.9992], ["Ga", 0.829, 0.165, 0.0036], ["N", 0.169, 0.6646, 0.0155], ["N", 0.3355, 0.0048, 0.0129], ["N", 0.1677, 0.1712, 0.0128], ["N", 0.3313, 0.4986, 0.0109], ["N", 0.503, 0.8372, 0.0111], ["N", 0.5047, 0.3332, 0.0155], ["N", 0.6657, 0.6603, 0.0123], ["N", 0.83, 0.9958, 0.0141], ["N", 0.6625, 0.1615, 0.0151], ["N", 0.8316, 0.5046, 0.0155], ["N", 0.0068, 0.8356, 0.0113], ["N", 0.9988, 0.338, 0.013], ["Ga", 0.1664, 0.6664, 0.0552], ["Ga", 0.3347, 0.0, 0.0538], ["Ga", 0.1658, 0.1674, 0.0541], ["Ga", 0.3327, 0.4988, 0.0534], ["Ga", 0.5022, 0.8362, 0.0532], ["Ga", 0.5018, 0.3342, 0.0553], ["Ga", 0.6669, 0.6654, 0.0533], ["Ga", 0.8322, 0.9987, 0.0543], ["Ga", 0.6653, 0.1655, 0.0546], ["Ga", 0.8331, 0.5011, 0.055], ["Ga", 0.0011, 0.8333, 0.0531], ["Ga", 0.0004, 0.3349, 0.0538], ["N", 0.0, 0.5, 0.0674], ["N", 0.1667, 0.8333, 0.0674], ["N", 0.0, 0.0, 0.0674], ["N", 0.1667, 0.3333, 0.0674], ["N", 0.3333, 0.6667, 0.0674], ["N", 0.3333, 0.1667, 0.0674], ["N", 0.5, 0.5, 0.0674], ["N", 0.6667, 0.8333, 0.0674], ["N", 0.5, 0.0, 0.0674], ["N", 0.6667, 0.3333, 0.0674], ["N", 0.8333, 0.6667, 0.0674], ["N", 0.8333, 0.1667, 0.0674], ["Ga", 0.0, 0.5, 0.1081], ["Ga", 0.1667, 0.8333, 0.1081], ["Ga", 0.0, 0.0, 0.1081], ["Ga", 0.1667, 0.3333, 0.1081], ["Ga", 0.3333, 0.6667, 0.1081], ["Ga", 0.3333, 0.1667, 0.1081], ["Ga", 0.5, 0.5, 0.1081], ["Ga", 0.6667, 0.8333, 0.1081], ["Ga", 0.5, 0.0, 0.1081], ["Ga", 0.6667, 0.3333, 0.1081], ["Ga", 0.8333, 0.6667, 0.1081], ["Ga", 0.8333, 0.1667, 0.1081], ["N", 0.1667, 0.6667, 0.1215], ["N", 0.3333, 1.0, 0.1215], ["N", 0.1667, 0.1667, 0.1215], ["N", 0.3333, 0.5, 0.1215], ["N", 0.5, 0.8333, 0.1215], ["N", 0.5, 0.3333, 0.1215], ["N", 0.6667, 0.6667, 0.1215], ["N", 0.8333, 1.0, 0.1215], ["N", 0.6667, 0.1667, 0.1215], ["N", 0.8333, 0.5, 0.1215], ["N", 0.0, 0.8333, 0.1215], ["N", 1.0, 0.3333, 0.1215], ["Ga", 0.1667, 0.6667, 0.1622], ["Ga", 0.3333, 1.0, 0.1622], ["Ga", 0.1667, 0.1667, 0.1622], ["Ga", 0.3333, 0.5, 0.1622], ["Ga", 0.5, 0.8333, 0.1622], ["Ga", 0.5, 0.3333, 0.1622], ["Ga", 0.6667, 0.6667, 0.1622], ["Ga", 0.8333, 1.0, 0.1622], ["Ga", 0.6667, 0.1667, 0.1622], ["Ga", 0.8333, 0.5, 0.1622], ["Ga", 0.0, 0.8333, 0.1622], ["Ga", 1.0, 0.3333, 0.1622], ["N", 0.0, 0.5, 0.1755], ["N", 0.1667, 0.8333, 0.1755], ["N", 0.0, 0.0, 0.1755], ["N", 0.1667, 0.3333, 0.1755], ["N", 0.3333, 0.6667, 0.1755], ["N", 0.3333, 0.1667, 0.1755], ["N", 0.5, 0.5, 0.1755], ["N", 0.6667, 0.8333, 0.1755], ["N", 0.5, 0.0, 0.1755], ["N", 0.6667, 0.3333, 0.1755], ["N", 0.8333, 0.6667, 0.1755], ["N", 0.8333, 0.1667, 0.1755], ["Ga", 0.0, 0.5, 0.2163], ["Ga", 0.1667, 0.8333, 0.2163], ["Ga", 0.0, 0.0, 0.2163], ["Ga", 0.1667, 0.3333, 0.2163], ["Ga", 0.3333, 0.6667, 0.2163], ["Ga", 0.3333, 0.1667, 0.2163], ["Ga", 0.5, 0.5, 0.2163], ["Ga", 0.6667, 0.8333, 0.2163], ["Ga", 0.5, 0.0, 0.2163], ["Ga", 0.6667, 0.3333, 0.2163], ["Ga", 0.8333, 0.6667, 0.2163], ["Ga", 0.8333, 0.1667, 0.2163], ["N", 0.1667, 0.6667, 0.2296], ["N", 0.3333, 1.0, 0.2296], ["N", 0.1667, 0.1667, 0.2296], ["N", 0.3333, 0.5, 0.2296], ["N", 0.5, 0.8333, 0.2296], ["N", 0.5, 0.3333, 0.2296], ["N", 0.6667, 0.6667, 0.2296], ["N", 0.8333, 1.0, 0.2296], ["N", 0.6667, 0.1667, 0.2296], ["N", 0.8333, 0.5, 0.2296], ["N", 0.0, 0.8333, 0.2296], ["N", 1.0, 0.3333, 0.2296], ["H", 0.3333, 1.0, 0.2508], ["H", 0.1667, 0.1667, 0.2508], ["H", 0.3333, 0.5, 0.2508], ["H", 0.5, 0.8333, 0.2508], ["H", 0.6667, 0.6667, 0.2508], ["H", 0.6667, 0.1667, 0.2508], ["H", 0.8333, 0.5, 0.2508], ["H", 0.0, 0.8333, 0.2508], ["H", 1.0, 0.3333, 0.2508], ["Si", 0.2571, 0.8038, 0.9364], ["O", 0.4564, 0.3709, 0.678], ["Si", 0.9679, 0.1529, 0.9503], ["O", 0.681, 0.3925, 0.8837], ["Si", 0.7963, 0.3494, 0.7845], ["O", 0.8738, 0.5396, 0.9211], ["O", 0.4129, 0.7021, 0.8946], ["O", 0.629, 0.8484, 0.6231], ["O", 0.1396, 0.5665, 0.7977], ["O", 0.6691, 0.9228, 0.7143], ["O", 0.2512, 0.9468, 0.6946], ["Si", 0.1681, 0.6393, 0.8271], ["O", 0.0623, 0.0623, 0.7703], ["Si", 0.7981, 0.3244, 0.6894], ["O", 0.1849, 0.2121, 0.8742], ["O", 0.5639, 0.5804, 0.6197], ["O", 0.5693, 0.4533, 0.7279], ["O", 0.3179, 0.7784, 0.8262], ["Si", 0.449, 0.9299, 0.8322], ["O", 0.22, 0.6431, 0.9327], ["O", 0.6536, 0.7817, 0.9617], ["Si", 0.3428, 0.0155, 0.7232], ["O", 0.4072, 0.0416, 0.8216], ["O", 0.8318, 0.1697, 0.9639], ["Si", 0.8423, 0.7403, 0.7764], ["O", 0.8507, 0.0906, 0.7947], ["Be", 0.3097, 0.3254, 0.7934], ["O", 0.971, 0.0208, 0.9637], ["O", 0.708, 0.4094, 0.768], ["O", 0.8106, 0.1921, 0.7016], ["O", 0.794, 0.1414, 0.6204], ["O", 0.1039, 0.795, 0.9315], ["O", 0.7923, 0.3161, 0.6563], ["O", 0.9413, 0.9752, 0.6224], ["O", 0.904, 0.0073, 0.8727], ["O", 0.8786, 0.0189, 0.6751], ["O", 0.4316, 0.7239, 0.7368], ["O", 0.5152, 0.011, 0.6198], ["O", 0.1847, 0.5021, 0.7487], ["Si", 0.8091, 0.4026, 0.9006], ["O", 0.641, 0.0036, 0.6659], ["O", 0.4599, 0.9722, 0.7276], ["O", 0.0029, 0.2655, 0.8565], ["O", 0.6827, 0.1849, 0.7879], ["Si", 0.4863, 0.873, 0.8942], ["O", 0.3857, 0.3141, 0.9128], ["O", 0.8436, 0.4233, 0.8154], ["O", 0.1767, 0.3464, 0.7908], ["O", 0.1699, 0.8571, 0.6225], ["Si", 0.7087, 0.2092, 0.9508], ["O", 0.6853, 0.6339, 0.7674], ["O", 0.7313, 0.346, 0.9674], ["O", 0.1685, 0.3451, 0.6222], ["Si", 0.0384, 0.7612, 0.6419], ["O", 0.2114, 0.6493, 0.7057], ["O", 0.3665, 0.5254, 0.9355], ["O", 0.229, 0.9709, 0.7485], ["O", 0.6154, 0.5694, 0.9282], ["Si", 0.6871, 0.0428, 0.7914], ["O", 0.6152, 0.9399, 0.7655], ["O", 0.2691, 0.6218, 0.6209], ["O", 0.9005, 0.6755, 0.623], ["O", 0.1215, 0.467, 0.6656], ["Si", 0.0831, 0.5652, 0.685], ["Si", 0.7545, 0.0357, 0.6906], ["Be", 0.3532, 0.2525, 0.6537], ["Be", 0.8653, 0.2984, 0.6333], ["O", 0.4739, 0.938, 0.8658], ["O", 0.8051, 0.8342, 0.9152], ["O", 0.5649, 0.0738, 0.9602], ["Si", 0.0375, 0.1395, 0.8565], ["O", 0.0729, 0.0155, 0.7142], ["O", 0.9379, 0.4265, 0.8819], ["Si", 0.2934, 0.5866, 0.7245], ["Si", 0.3528, 0.2792, 0.879], ["O", 0.9049, 0.6636, 0.7949], ["O", 0.0393, 0.6619, 0.8377], ["O", 0.2165, 0.141, 0.6668], ["O", 0.6557, 0.316, 0.6986], ["O", 0.3908, 0.2487, 0.6231], ["O", 0.3805, 0.1608, 0.8661], ["O", 0.3316, 0.4868, 0.7079], ["Si", 0.6431, 0.0052, 0.6331], ["Si", 0.5952, 0.465, 0.7616], ["O", 0.9157, 0.1155, 0.919], ["O", 0.9471, 0.8108, 0.7501], ["Si", 0.2926, 0.5765, 0.9132], ["Si", 0.8151, 0.9739, 0.9007], ["Si", 0.1508, 0.4735, 0.6329], ["O", 0.0094, 0.6152, 0.971], ["O", 0.9917, 0.4351, 0.6195], ["Si", 0.4119, 0.1831, 0.8316], ["O", 0.7595, 0.5729, 0.8435], ["O", 0.3119, 0.2255, 0.8167], ["Si", 0.5212, 0.331, 0.7054], ["O", 0.5754, 0.311, 0.832], ["O", 0.0627, 0.6698, 0.6643], ["Si", 0.5406, 0.8872, 0.7358], ["O", 0.4089, 0.1818, 0.7188], ["O", 0.1747, 0.5399, 0.8512], ["O", 0.4491, 0.3898, 0.966], ["O", 0.2958, 0.8459, 0.9694], ["Si", 0.8942, 0.9166, 0.6531], ["O", 0.035, 0.0769, 0.8264], ["O", 0.4867, 0.6379, 0.6669], ["O", 0.4797, 0.4292, 0.8657], ["Si", 0.1516, 0.0098, 0.686], ["Si", 0.1106, 0.4342, 0.7777], ["Si", 0.0793, 0.9669, 0.7462], ["Si", 0.454, 0.4443, 0.9341], ["Si", 0.7225, 0.7248, 0.9396], ["O", 0.7557, 0.7656, 0.6552], ["Si", 0.0707, 0.416, 0.871], ["O", 0.846, 0.7022, 0.9574], ["O", 0.1049, 0.2951, 0.9602], ["O", 0.1726, 0.4406, 0.8979], ["Si", 0.6246, 0.431, 0.8552], ["Si", 0.8851, 0.5814, 0.8233], ["O", 0.5943, 0.9589, 0.8186], ["Be", 0.4266, 0.5033, 0.6846], ["O", 0.0192, 0.8796, 0.6645], ["O", 0.4511, 0.3968, 0.7776], ["O", 0.749, 0.2582, 0.9192], ["O", 0.9396, 0.3632, 0.7716], ["Si", 0.9555, 0.0292, 0.7966], ["O", 0.3903, 0.9014, 0.9172], ["O", 0.6541, 0.9438, 0.9013], ["O", 0.9353, 0.4658, 0.7002], ["Si", 0.5981, 0.6951, 0.6431], ["O", 0.8501, 0.8619, 0.7963], ["Si", 0.9612, 0.6583, 0.9429]]}, "definitions": "The barrier for holes is the channel's valence edge less the insulator's, and that for electrons is the insulator's conduction edge less the channel's. By our own rule, the glass's valence edge passes over one filled level for every 20 anions, which in oxides usually puts it 0.2 to 0.7 eV under the highest, and with nitrogen can put it further. Its conduction edge passes over up to as many empty levels that are spread over fewer than ten atoms.", "notes_on_the_results": {"known_limit": "Against 12 measured cases on GaN and SiC, ten of this method's conduction edges were within about 0.8 eV, as often high as low. MgO's was about 3 eV too low, and that of an oxide of Al and Ti 1.5 eV too high. So a change in the barrier for electrons between insulators was no better than predicting none. "}, "run_times": ["r²SCAN and HSE06 on the channel's crystal (4 atoms): 11 s on 16 vCPUs (Intel Xeon).", "melt, quench and vibrations of the glass with PET-MAD, 6 runs (116 atoms): 2,391 to 2,605 s each on 4 vCPUs (AMD EPYC).", "r²SCAN relaxation of the glass in the DFT code, 6 runs (116 atoms): 122 to 390 s each on 16 vCPUs (AMD EPYC, Intel Xeon).", "levels of the glass in the DFT code, once with HSE06 and twice with dielectric-dependent PBE0, 6 runs (116 atoms): 245 to 318 s each on 16 vCPUs (AMD EPYC, Intel Xeon).", "melt and quench of the insulator on the channel with PET-MAD, 10 runs (299 atoms): 760 to 2,266 s each on 16 vCPUs (AMD EPYC, Intel Xeon).", "r²SCAN relaxation of the stack in the DFT code, 10 runs (389 atoms): 322 to 597 s each on 16 vCPUs (AMD EPYC, Intel Xeon)."]}